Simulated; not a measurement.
{"formula": "Cu2WSe4", "space_group": "I-42m", "property": "relaxed structure and formation energy", "method": {"name": "r²SCAN+rVV10", "program": "dft", "known_error": "On layered crystals in our tests, it missed measured formation enthalpies by 0.08 eV per atom and volumes by 1.9% on average. Its competing phases and elements may have used any of our builds. Put on one zero, their energies agreed within 0.13 meV per atom in nine of ten, but about one magnetic run in fifty ended in another state."}, "notes": ["A learned potential took the relaxation's first steps, and DFT finished it. No distortion of lower symmetry was looked for, except any that an order of spins or orbitals brings, so the crystal may be unstable against one.", "The values with spin–orbit coupling rest on a further run, with no atom moved. All the others leave it out.", "The hull is built from a list of measured and predicted phases of these elements, in the same method. Most of those were relaxed by a learned potential and then loosely by DFT, which in a few left the potential's cell as it was.", "In our tests the cohesive energies of 22 transition metals missed by 0.4 eV per atom on average, and a compound carries its elements' errors in proportion.", "The formation energy is relative to fcc Cu, bcc W and trigonal Se.", "The relaxed crystal is itself among the listed phases, one from the Materials Project.", "r²SCAN+rVV10 puts Cu's and Ag's filled d levels too high, so such a compound's gap is typically 0.6 to 1.1 eV too narrow, and can close."], "structure": {"cell": {"a": 5.517, "c": 10.797}, "sites": [["Cu", "4c", 0, 0.5, 0], ["W", "2a", 0, 0, 0], ["Se", "8i", 0.2433, 0.2433, 0.1305]], "relaxed_in": "r²SCAN+rVV10", "before_relaxation": {"source": "a calculated one from the Materials Project", "space_group": "I-42m", "cell": {"a": 5.56, "c": 11.214}, "sites": [["Cu", "4c", 0, 0.5, 0], ["W", "2a", 0, 0, 0], ["Se", "8i", 0.2422, 0.2422, 0.1251]]}}, "values": {"formation_energy_eV_per_atom": -0.365, "energy_above_hull_meV_per_atom": 6, "cohesive_energy_eV_per_atom": 4.29, "band_gap_eV": 1.39, "gap_is_direct": false, "least_direct_gap_eV": 1.59, "density_g_per_cm3": 6.33, "volume_Å3_per_atom": 23.48, "magnetic_order": "none", "formation_energy_with_spin_orbit_eV_per_atom": -0.357, "band_gap_with_spin_orbit_eV": 1.35, "least_direct_gap_with_spin_orbit_eV": 1.56, "dimensions_of_bonding": 2, "is_polar": false, "nearest_neighbours_Å": {"W–Se": 2.36, "Cu–Se": 2.41}, "neighbours": {"Cu": "4 Se at 2.41 Å and 2 W at 2.76 Å [CuSe₄ tetrahedron]", "W": "4 Se at 2.36 Å and 4 Cu at 2.76 Å [WSe₄ tetrahedron]", "Se": "1 W at 2.36 Å and 2 Cu at 2.41 Å"}, "shortest_distances_of_other_pairs_Å": {"Cu–Cu": 3.9}, "lowest_mixture_of_other_formulas": [{"formula": "CuSe", "space_group": "P-3m1", "share_of_atoms": 0.571, "formation_energy_eV_per_atom": -0.189, "structure_is_from": "our own calculations"}, {"formula": "WSe2", "space_group": "P6_3/mmc", "share_of_atoms": 0.429, "formation_energy_eV_per_atom": -0.614, "structure_is_from": "the Materials Project"}], "energy_above_that_mixture_meV_per_atom": 6}, "notes_on_the_results": {"notes": ["Through its 4 Se, Cu shares edges with 2 W, and corners with 4 Cu (Cu–Se–Cu 108°). Through its 4 Se, W shares edges with 4 Cu.", "The strongest bonds, judged by their lengths, form layers, and the shortest contact between those is Se–Se at 3.78 Å.", "Learned potentials relaxed some other structures of this formula and put them higher, and DFT didn't calculate them. The nearest is in space group P-42m, and is estimated to lie about 140 meV per atom higher.", "No moments survive from a start with parallel spins.", "The band gap is indirect, from the zone-boundary point k = (0.5, 0.5, 0) to the zone-boundary point k = (0, 0, 1). The least direct gap lies at the zone-boundary point k = (0.5, 0.5, 0). Here k is in the reciprocal axes of the conventional cell."]}, "run_times": {"relaxation_and_ground_state": ["r²SCAN+rVV10 single point, 2 runs (7 atoms): 6 s (36 k-points) and 10 s (75 k-points, spin-polarised) on 4 vCPUs (Intel Xeon 6975P-C).", "r²SCAN+rVV10 relaxation, 2 runs (7 atoms): 10 s (245 k-points, 2 steps) and 16 s (75 k-points, 7 steps) on 4 vCPUs.", "r²SCAN+rVV10 single point with band energies, 2 runs (7 atoms, 75 k-points): 7 s (bands at 34 k-points) and 15 s (bands at 63 k-points) on 4 vCPUs.", "r²SCAN+rVV10+SOC single point with band energies (7 atoms, 36 k-points, bands at 9 k-points): 15 s on 4 vCPUs (Intel Xeon 6975P-C).", "Together these used 5.3 vCPU-minutes."]}}